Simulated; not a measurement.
{"material": "amorphous Ta₇₂Al₂₈ oxide", "nominal_atomic_percent": {"Al": 8.7, "O": 68.94, "Ta": 22.36}, "how_its_cells_were_made": "The learned potential PET-MAD-S 1.6 cooled 6 melts of about 103 atoms (starting temperature 4000 to 4300 K) at 88 to 95 K/ps, with its pressure corrected to DFT's, to 45% of their starting temperature, and then to 300 K in a few ps. VASP, in r²SCAN+rVV10 without spin, then relaxed each glass's atoms and volume at 0 K. Springs kept the hot anions from pairing. So fast a quench leaves more disorder than a real glass has, and the composition may really crystallise or unmix.", "cell": "Number 2 of 6. One cell's values scatter about the glass's.", "atoms_in_the_cell": {"Al": 9, "O": 71, "Ta": 23}, "structure": {"method": "A learned potential's quench, last relaxed in r²SCAN+rVV10 by our DFT code.", "cubic_cell_side_angstrom": 11.332, "positions_angstrom": {"Al": [[8.76, 8.43, 2.34], [7.59, 6.23, 4.45], [4.36, 7.01, 10.96], [7.75, 3.73, 3.07], [9.45, 2.09, 0.62], [2.3, 11.22, 6.08], [9.91, 11.01, 2.76], [7.02, 0.67, 9.22], [2.68, 4.61, 7.27]], "O": [[9.78, 9.84, 10.63], [6.75, 4.55, 4.33], [4.51, 3.36, 3.78], [0.01, 0.66, 3.03], [0.87, 7.21, 0.6], [3.53, 10.69, 10.57], [7.99, 0.2, 5.83], [11.06, 7.11, 4.89], [0.14, 10.3, 8.62], [1.48, 2.83, 4.34], [5.47, 7.97, 9.97], [9.66, 7.18, 1.47], [1.84, 1.46, 6.7], [1.06, 9.73, 11.09], [4.86, 8.22, 7.39], [8.67, 0.22, 8.68], [2.64, 2.27, 2.17], [8.11, 7.96, 3.93], [2.87, 6.04, 10.47], [9.24, 3.34, 1.9], [9.63, 9.31, 6.79], [6.46, 1.29, 2.01], [6.05, 9.82, 4.46], [6.15, 5.08, 6.7], [8.61, 5.41, 3.17], [2.74, 5.11, 1.84], [1.7, 1.04, 9.6], [4.71, 2.64, 11.09], [0.91, 8.15, 7.01], [10.9, 2.29, 10.99], [3.4, 8.67, 5.5], [0.18, 4.88, 1.78], [3.94, 3.78, 6.38], [7.96, 3.04, 6.82], [7.0, 8.79, 6.47], [10.19, 3.74, 5.43], [3.29, 5.43, 4.44], [8.19, 5.08, 8.83], [6.05, 10.62, 8.62], [10.57, 1.29, 5.85], [5.75, 6.77, 4.73], [8.1, 10.6, 3.18], [6.52, 2.24, 8.76], [5.27, 10.37, 1.57], [3.01, 6.3, 7.42], [1.03, 10.24, 5.36], [0.01, 2.88, 8.11], [5.12, 4.43, 8.9], [7.62, 9.06, 1.17], [2.99, 0.43, 4.57], [8.7, 6.04, 5.81], [2.12, 3.58, 11.18], [8.15, 8.65, 8.9], [10.31, 9.44, 1.95], [9.09, 0.5, 1.33], [10.29, 7.45, 10.09], [9.07, 5.15, 11.2], [2.73, 10.36, 7.57], [2.56, 8.54, 9.22], [8.03, 2.52, 11.01], [8.21, 2.27, 3.95], [2.37, 10.71, 2.09], [5.03, 5.42, 11.31], [2.52, 3.8, 8.82], [6.64, 3.93, 1.7], [10.55, 5.9, 7.76], [9.93, 9.92, 4.41], [3.71, 8.1, 0.84], [0.19, 4.89, 10.2], [6.85, 0.25, 10.94], [1.12, 4.57, 6.36]], "Ta": [[3.96, 4.21, 10.32], [9.71, 5.23, 1.61], [6.83, 4.02, 8.09], [0.93, 2.75, 9.78], [6.4, 2.5, 0.61], [11.12, 8.92, 5.65], [6.32, 8.82, 8.55], [2.76, 8.12, 7.41], [8.81, 1.95, 5.62], [9.58, 9.98, 8.77], [9.92, 5.73, 9.57], [5.26, 8.45, 5.45], [0.55, 2.66, 6.23], [8.0, 9.83, 5.05], [10.93, 8.65, 0.29], [1.92, 10.45, 9.4], [1.87, 0.89, 3.16], [3.62, 9.94, 0.92], [2.79, 3.9, 3.33], [1.52, 5.45, 0.42], [4.96, 4.74, 5.14], [10.47, 5.58, 5.94], [7.16, 10.88, 1.33]]}}, "density": {"method": "The volume that VASP's r²SCAN+rVV10 gave after the learned potential's quench.", "known_error": "It was 4% from the measured density (root mean square) in 45 oxide glasses and dense films.", "g_per_cm3": 6.32}, "thermal_conductivity": {"method": "Calculated by the harmonic theory of Allen and Feldman, in r²SCAN+rVV10 without spin, by our plane-wave PAW DFT code. That relaxed the cell's atoms again at its volume, to 0.003 eV/Å, and found its force constants by perturbation theory, at 500 eV and Γ. They were interpolated to 4×4×4 wavevectors, with the long-ranged forces of the Born charges. A mode's diffusivity sums its couplings to the others by the heat flux, and we gave that sum's delta function a Gaussian's standard deviation of 1.1 meV, which is four spacings of the lower half of the modes. The modes have Bose–Einstein statistics, and the structure is frozen at every temperature. Anharmonicity, the long free paths of sound waves, any electrons' heat and a film's interfaces are left out.", "known_error": "It usually reads low, and it failed its check on films. For about 55 bulk oxide glasses at room temperature, it gave a median 0.8 of the measured value, and 0.65 to 1.1 for eight in ten. About a quarter of those were measured as diffusivities, which we multiplied by our own heat capacities. For 19 oxide and nitride films the median was 0.8 too, but that range was 0.5 to 1.6, and it predicted the changes between one laboratory's films no better than assuming none. In–Zn and In–Ga–Zn oxides read 0.45 to 0.75, and no oxide of Hf or Zr could be checked. Other temperatures are nearly unchecked, and the cold values can be much lower still, as Si₃N₄'s was at 100 K.", "at_300_k_w_per_m_k": 0.592, "along_x_y_and_z_at_300_k_w_per_m_k": [0.592, 0.588, 0.597], "by_temperature_w_per_m_k": {"100 K": 0.303, "150 K": 0.408, "200 K": 0.487, "250 K": 0.546, "300 K": 0.592, "400 K": 0.655, "500 K": 0.692, "600 K": 0.716}}, "dielectric_response": {"method": "Perturbation theory in r²SCAN+rVV10 by our DFT code, on a shifted 2×2×2 mesh, with the ions' part from the harmonic modes at Γ. One soft mode can dominate that part in a cell.", "known_error": "These weren't themselves checked against measurements. In 356 oxide cells both constants were a median 2% above those of a method in VASP, whose static constant erred by about 25% against measured oxides. That one was 1.6 to 1.8 times too high for five of nine films with much La or Zr, and only 0.4 to 0.6 of the four highest measured constants, those of Nb₂O₅, SrTa₂O₆, LaLuO₃ and a bismuth borate.", "electronic_dielectric_constant": 3.65, "static_dielectric_constant": 13.1, "mean_born_charges_e": {"Al": 3.26, "O": -2.22, "Ta": 5.58}}, "run_times": ["r²SCAN+rVV10 relaxation, perturbation theory with a field and Allen–Feldman sums in our DFT code (103 atoms): 581 s on 16 vCPUs (AMD EPYC)."]}